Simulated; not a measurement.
{"formula": "CaYCuTe2Se", "space_group": "Cmcm", "property": "Seebeck coefficient against doping and temperature", "of": {"carriers": "holes"}, "method": {"name": "Boltzmann equation at a constant relaxation time, on r²SCAN's bands with spin–orbit coupling and without rVV10", "program": "The DFT code and BoltzTraP2 26.3.1", "known_error": "In our tests on 18 doped crystals with gaps under 1 eV in r²SCAN, it missed 76 measured coefficients by 24 μV/K in the median, and nine in ten by under 100. Our checks add no k-points between the lines that a note describes, so a value can occasionally be off by several times what they show, above all where many bands cross near an edge, as in a supercell."}, "notes": ["Each mass is that of one parabolic band with as many holes and the same conductivity or Seebeck coefficient. Those are of the holes alone, and count the undoped crystal's own among them.", "The values without an axis are for grains of all orientations side by side.", "While one sign of carrier conducts, the coefficient depends on how the relaxation time changes with energy, and not on its length. The second set of values has scattering in proportion to the density of states, which in doped crystals missed measurements by more, nearly always falling short, and sometimes had the wrong sign.", "Doping only moves the Fermi level in the static crystal's bands, which is crude at 10²¹ per cm³. Phonon drag and polarons are left out, and whether the crystal can be so doped or so heated isn't calculated.", "The remaining notes are on the crystal's structure and ground state.", "r²SCAN+rVV10 puts Cu's and Ag's filled d levels too high, so such a compound's gap is typically 0.6 to 1.1 eV too narrow, and can close.", "With spin–orbit coupling a gap in r²SCAN+rVV10 is usually too narrow, so it needn't be nearer the real one than the gap without."], "caution": "Some of these results are doubtful; see the notes after them.", "values": {"net_doping_per_cm3": [1e+18, 1e+19, 1e+20, 1e+21], "seebeck_coefficient_microvolt_per_K": {"300 K": [386, 201, 91, 28], "600 K": [514, 325, 168, 59], "900 K": [232, 394, 225, 91]}, "seebeck_coefficient_with_scattering_by_density_of_states_microvolt_per_K": {"300 K": [320, 136, 21, 3], "600 K": [418, 227, 73, 11], "900 K": [185, 287, 123, 21]}, "seebeck_coefficient_by_axis_microvolt_per_K": {"a": {"300 K": [386, 202, 100, 30], "600 K": [525, 338, 184, 63], "900 K": [149, 406, 241, 94]}, "b": {"300 K": [403, 219, 108, 27], "600 K": [541, 350, 186, 58], "900 K": [326, 416, 238, 89]}, "c": {"300 K": [376, 189, 62, 22], "600 K": [477, 286, 122, 49], "900 K": [276, 347, 177, 83]}}, "conductivity_over_relaxation_time_1e18_per_ohm_m_s": {"300 K": [0.058, 0.55, 4.2, 30], "600 K": [0.047, 0.46, 4.0, 28], "900 K": [0.081, 0.4, 3.6, 27]}, "conductivity_over_relaxation_time_by_axis_1e18_per_ohm_m_s": {"a": {"300 K": [0.064, 0.61, 4.8, 44], "600 K": [0.054, 0.53, 4.9, 42], "900 K": [0.11, 0.49, 4.7, 39]}, "b": {"300 K": [0.042, 0.41, 4.0, 33], "600 K": [0.04, 0.4, 3.9, 32], "900 K": [0.072, 0.38, 3.7, 29]}, "c": {"300 K": [0.069, 0.64, 3.9, 11], "600 K": [0.046, 0.44, 3.2, 12], "900 K": [0.059, 0.31, 2.5, 12]}}, "undoped_seebeck_coefficient_microvolt_per_K": {"300 K": 108, "600 K": -11, "900 K": -35}, "undoped_seebeck_coefficient_with_scattering_by_density_of_states_microvolt_per_K": {"300 K": 468, "600 K": 83, "900 K": -34}, "undoped_seebeck_coefficient_by_axis_microvolt_per_K": {"a": {"300 K": -198, "600 K": -166, "900 K": -137}, "b": {"300 K": 168, "600 K": 89, "900 K": 84}, "c": {"300 K": 519, "600 K": 176, "900 K": 53}}, "undoped_conductivity_over_relaxation_time_1e18_per_ohm_m_s": {"300 K": 2e-06, "600 K": 0.0042, "900 K": 0.073}, "undoped_conductivity_over_relaxation_time_by_axis_1e18_per_ohm_m_s": {"a": {"300 K": 2.8e-06, "600 K": 0.0061, "900 K": 0.11}, "b": {"300 K": 1.4e-06, "600 K": 0.0033, "900 K": 0.059}, "c": {"300 K": 1.9e-06, "600 K": 0.0033, "900 K": 0.049}}, "undoped_carriers_of_each_sign_per_cm3": {"300 K": 19000000000000.0, "600 K": 4.5e+16, "900 K": 8.6e+17}, "fermi_level_below_the_valence_band_top_eV": {"300 K": [-0.05, 0.02, 0.14, 0.39], "600 K": [-0.17, -0.05, 0.11, 0.38], "900 K": [-0.29, -0.14, 0.06, 0.36]}, "conductivity_mass_in_electron_masses": {"300 K": [0.48, 0.51, 0.66, 0.95], "600 K": [0.61, 0.62, 0.7, 0.99], "900 K": [0.72, 0.72, 0.78, 1.1]}, "seebeck_mass_in_electron_masses": {"300 K": [0.43, 0.45, 0.69, 0.92], "600 K": [0.6, 0.62, 0.78, 1.0], "900 K": [0.76, 0.77, 0.86, 1.1]}, "highest_power_factor_over_relaxation_time_1e10_W_per_m_K2_s": {"300 K": 4.6, "600 K": 14, "900 K": 24}, "doping_at_that_power_factor_per_cm3": {"300 K": 3e+20, "600 K": 3e+20, "900 K": 4e+20}, "seebeck_coefficient_at_that_power_factor_microvolt_per_K": {"300 K": 67, "600 K": 112, "900 K": 134}, "with_a_coefficient_of_at_least_100_microvolt_per_K": {"highest_power_factor_over_relaxation_time_1e10_W_per_m_K2_s": {"300 K": 3.1}, "doping_at_that_power_factor_per_cm3": {"300 K": 7e+19}, "seebeck_coefficient_at_that_power_factor_microvolt_per_K": {"300 K": 100}}, "gap_of_these_bands_eV": 0.68}, "structure": {"cell": {"a": 4.175, "b": 13.958, "c": 10.667}, "sites": [["Ca", "4c", 0, 0.2668, 0.25], ["Y", "4a", 0, 0, 0], ["Cu", "4c", 0, 0.5219, 0.25], ["Te", "8f", 0, 0.3513, 0.5694], ["Se", "4c", 0, 0.9219, 0.25]], "relaxed_in": "r²SCAN+rVV10", "starting_structure": "a calculated one from the Open Quantum Materials Database"}, "ground_state": {"method": "r²SCAN+rVV10", "program": "dft", "energy_above_hull_meV_per_atom": 36, "magnetic_order": "none"}, "notes_on_the_results": {"notes": ["The undoped crystal's own electrons and holes change the coefficient by 10 μV/K or more up to 10¹⁹ per cm³ at 900 K, and the second set's often at heavier doping and lower temperature too. Those values hang on the gap, and on giving electrons and holes the same relaxation time. r²SCAN usually makes a gap too narrow. HSE06 gives these bands a gap of 1.01 eV.", "The bands have a gap of 0.68 eV, against a gap of 0.81 eV without spin–orbit coupling.", "Within 0.3 eV of their top, the valence bands have maxima at Γ (one valley) and at Γ (one valley, 0.14 eV lower).", "The sums count the calculated bands' states within 1.2 eV of the band edges, with BoltzTraP2's limit on the Fermi function's argument (fd._FD_XMAX) set to 60. For the second set, our script finds the mean squared velocity at each energy in bins of 0.005 meV, on up to eight randomly shifted k-meshes.", "BoltzTraP2 interpolated the bands from 368 k-points that symmetry leaves distinct, and misses further points near the edges by about 1 meV. The crystal's lattice planes lie up to 10.7 Å apart, so each k-point near a band edge was put on a line of 12 across the zone, at right angles to those planes. As a check, the sums were repeated with lines of half as many, and with a Fourier series that is smoother from one line to the next, each time with other random shifts. That changes the given tables of Seebeck coefficients and conductivities by 5% or less, with a coefficient's size taken as at least 86 μV/K and at most 500.", "The undoped values hang on the gap, and the coefficient above all on the assumption that electrons and holes have the same relaxation time. At 600 K the two sets disagree even in its sign, so the bands alone don't settle it. At 300 and 600 K they hold only for a perfect crystal, since a real one's defects can outnumber so few carriers.", "The highest power factor is sought among the dopings of 10¹⁷ to 10²¹ per cm³ that give the coefficient the carriers' own sign, and leave the Fermi level within 0.5 eV of the gap. At 300 K its coefficient is under 100 μV/K in size, so the carriers' own conduction of heat would leave a poor thermoelectric."]}, "run_times": {"this_property": ["r²SCAN single point, 2 runs (12 atoms): 14 s (48 k-points) and 23 s (144 k-points) on 4 vCPUs (AMD EPYC).", "r²SCAN single point with band energies (12 atoms, 96 k-points, bands at 99 k-points): 18 s on 16 vCPUs (AMD EPYC).", "r²SCAN single point with band energies (12 atoms, 96 k-points, bands at 8 k-points): 20 s on 4 vCPUs (AMD EPYC).", "r²SCAN+SOC single point with band energies, 3 runs (12 atoms, 81 k-points): from 30 s (bands at 34 k-points) to 1.8 min (bands at 97 k-points) on 16 vCPUs (Intel Xeon), summing to 3.4 min.", "r²SCAN+SOC single point with band energies (12 atoms, 81 k-points, bands at 196 k-points): 4.7 min on 16 vCPUs (Intel Xeon).", "BoltzTraP2, band interpolation and Boltzmann transport, 3 runs (12 atoms, 8 bands): from 9 s (270 irreducible k-points) to 15 s (368 irreducible k-points) on 4 vCPUs (AMD EPYC), summing to 34 s.", "BoltzTraP2, band interpolation and search for valleys (12 atoms, 8 bands, 178 irreducible k-points): 2 s on 4 vCPUs (AMD EPYC).", "Together these used 2.4 vCPU-hours."]}}